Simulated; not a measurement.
{"formula": "TaOsTe4", "space_group": "Pmn2_1", "property": "orbital make-up of the electronic states", "method": {"name": "r²SCAN+rVV10, with Löwdin's projections of the states", "program": "our DFT code", "known_error": "In our tests on 61 crystals, our DFT code and VASP agreed within 0.05 eV on a centre and 1 point on a share nine times in ten, but another choice of orbitals often changes a share by 10 to 60% of itself, and typically moves a centre by 0.1 eV, or by 0.3 for an early metal's d and 0.7 for a metal's p."}, "notes": ["Our DFT code projects the states on free atoms' orbitals, made orthogonal by Löwdin's method, and our own script averages over energy, so counts and shares are approximate.", "A shell's centre is the mean energy of the middle 80% of its filled states, over all its element's atoms, and its marks are the means around their 10% and 90% points. Its count includes its share of the bonds, so a formally empty shell has one too.", "Energies are from the Fermi level, and states are counted down to −12 eV, or −17 for Ta 5d, Te 5s and Te 5p. A shell may have gaps between its marks, so its centre is a mean and needn't be a level. Weight in a distant band can pull a mark far out, and the centre too.", "Densities of states are of both spins, and are converged to about 5%, except beside narrow peaks and in dips. Those at the Fermi level are averaged over about 0.1 eV, so beside a steep edge they take in its tail.", "The rest of the states lies in shells that aren't named, such as most elements' outer s, or in no orbital, as between the atoms. Most metals' empty p shells aren't projected on, so their neighbours' counts and shares take in part of that weight.", "These states are calculated without spin–orbit coupling, which would split Os 5d, Ta 5d and Te 5p."], "structure": {"cell": {"a": 3.766, "b": 12.397, "c": 13.428}, "sites": [["Os", "2a", 0, 0.0362, 0], ["Os", "2a", 0, 0.2709, 0.4857], ["Ta", "2a", 0, 0.5514, 0.0034], ["Ta", "2a", 0, 0.784, 0.4863], ["Te", "2a", 0, 0.0727, 0.3944], ["Te", "2a", 0, 0.1689, 0.8427], ["Te", "2a", 0, 0.3397, 0.1014], ["Te", "2a", 0, 0.4004, 0.6468], ["Te", "2a", 0, 0.5727, 0.3918], ["Te", "2a", 0, 0.6889, 0.8487], ["Te", "2a", 0, 0.8382, 0.0898], ["Te", "2a", 0, 0.9253, 0.6369]], "relaxed_in": "r²SCAN+rVV10", "starting_structure": "a calculated one from the Materials Project"}, "values": {"filled_shells": {"Os 5d": {"electrons_per_atom": 7.1, "centre_eV": -2.77, "lower_mark_eV": -5.6, "upper_mark_eV": -0.7}, "Ta 5d": {"electrons_per_atom": 4.0, "centre_eV": -2.69, "lower_mark_eV": null, "upper_mark_eV": -0.8}, "Te 5s": {"electrons_per_atom": 1.8, "centre_eV": -11.46, "lower_mark_eV": -12.7, "upper_mark_eV": -7.0}, "Te 5p": {"electrons_per_atom": 4.1, "centre_eV": -3.22, "lower_mark_eV": -5.7, "upper_mark_eV": -1.0}}, "states_at_the_fermi_level_per_eV_per_atom": 0.36, "mean_states_per_eV_per_atom_in_ranges_from_the_fermi_level": {"−1.5 to 0 eV": 0.7, "−0.3 to 0 eV": 0.47, "0 to 0.3 eV": 0.39, "0 to 1.5 eV": 0.25}, "shares_at_the_fermi_level_percent": {"Te 5p": 51, "Os 5d": 28, "Ta 5d": 15, "Te 5s": 2, "the rest": 4}, "states_at_the_fermi_level_per_eV_per_atom_of_its_element": {"Os 5d": 0.61, "Ta 5d": 0.33, "Te 5s": 0.008, "Te 5p": 0.27}}, "ground_state": {"method": "r²SCAN+rVV10", "program": "our DFT code", "energy_above_hull_meV_per_atom": 7, "magnetic_order": "none"}, "notes_on_the_results": {"notes": ["Part of Ta 5d lies far down, among the s bands, which pull its lower mark down to −7.4 eV, so that isn't given as a value.", "Within 1.5 eV of the Fermi level the density of states, per eV and atom and averaged over about 0.1 eV, is highest (1.03) at the lower end of that range. Within 1.5 eV of the Fermi level it is lowest (0.033) at +0.60 eV."]}, "run_times": {"this_property": ["Our DFT code, r²SCAN+rVV10 single point with density of states (24 atoms, 90 k-points, 510-point k-mesh for the density of states): 4.9 min on 16 vCPUs (AMD EPYC)."]}}